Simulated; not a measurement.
{"formula": "Ni5Ga", "space_group": "C2/m", "property": "plasma frequency and Fermi velocity", "method": {"name": "r²SCAN", "program": "The DFT code and BoltzTraP2 26.3.1", "known_error": "In our tests on 28 metals, its plasma frequencies missed the measured ones by 13% in the median and were mostly too high, most of all in the magnets Fe and FeSn, at 1.7 and 2.6 times the measured."}, "notes": ["BoltzTraP2 interpolated the bands from 897 irreducible k-points. The sums over the Fermi surface are at 300 K, without spin–orbit coupling. The plasma frequency is Drude's, unscreened. All electrons are taken to have one mean free path λ, which isn't calculated. Correlations that make electrons heavier are left out.", "These are the figures of the magnetic order that is given, and can change much with that order.", "The remaining notes are on the crystal's structure and ground state.", "r²SCAN can give a metal moments that are too large, or that the real one lacks, and can choose the wrong order."], "caution": "The crystal's structure or ground state is in some doubt; see the notes after the results.", "structure": {"cell": {"a": 7.814, "b": 3.532, "c": 4.971, "beta": 107.62}, "sites": [["Ni", "2a", 0, 0, 0], ["Ni", "4i", 0.3326, 0, 0.1616], ["Ni", "4i", 0.3334, 0, 0.6698], ["Ga", "2c", 0, 0, 0.5]], "relaxed_in": "r²SCAN", "starting_structure": "a calculated one from the Alexandria database"}, "values": {"plasma_frequency_eV": 5.21, "rms_fermi_velocity_1e5_m_per_s": 3.6, "resistivity_times_mean_free_path_1e-16_ohm_m2": 8.42, "lowest_plasma_frequency_eV": 4.91, "highest_plasma_frequency_eV": 5.49, "resistivity_times_mean_free_path_along_best_axis_1e-16_ohm_m2": 7.84, "resistivity_times_mean_free_path_along_worst_axis_1e-16_ohm_m2": 9.17, "spin_polarisation_of_current_percent": 55}, "ground_state": {"method": "r²SCAN", "program": "dft", "energy_above_hull_meV_per_atom": 30, "magnetic_order": "ferromagnetic"}, "notes_on_the_results": {"notes": ["The plasma frequency is 5.49 eV along [10−1], 5.22 along b and 4.91 at 26° from the normal to the ab plane, with a root mean square of 5.21.", "The resistivity times λ is 7.84 × 10⁻¹⁶ Ω m² along b, 8.34 along c and 9.17 normal to the bc plane, with a harmonic mean of 8.42.", "The mean plasma frequency is 4.59 eV for the majority spin and 2.48 eV for the minority spin, which add in squares. In these sums the two spins have 0.18 and 0.70 states per eV and atom, with root-mean-square velocities of 7.01 and 1.91 × 10⁵ m/s. With one relaxation time, the current's spin polarisation is 55%, in favour of the majority spin.", "The remaining notes are on the crystal's structure and ground state.", "Another structure of this formula, one from Alexandria in space group Cmmm, lies 13 meV per atom below the crystal."]}, "run_times": {"this_property": ["r²SCAN single point with band energies, 4 runs (6 atoms, 1,568 k-points, spin-polarised): from 20 s (bands at 449 k-points) to 28 s (bands at 320 k-points) on 16 vCPUs, summing to 91 s.", "BoltzTraP2, band interpolation and Boltzmann transport, 2 runs (6 atoms, 14 bands): 26 s (326 irreducible k-points) and 33 s (897 irreducible k-points) on 4 vCPUs (Intel Xeon).", "Together these used 28 vCPU-minutes."]}}